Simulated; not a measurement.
{"formula": "Y2Pt4AuSi3", "space_group": "P-4m2", "property": "optical response and colour of a metal", "method": {"name": "r²SCAN", "program": "dft", "known_error": "In our tests on 21 metals, its reflectance near 633 nm missed the measured one by 4 percentage points in the median, but by 19 to 28 in copper, TiN and AuAl₂, and in an earlier test by 38 in VN."}, "notes": ["The spectrum is that of independent particles, without local fields or spin–orbit coupling. The free electrons' damping isn't calculated, but taken as 0.1 eV. The transitions between bands are smeared by 0.1 eV, and their lifetimes, which would smooth peaks and dips, are left out.", "A reflectance is a flat surface's at normal incidence, and the colour is that of its mirror reflection in daylight. They and ε are means over polarisations. The film is free-standing and has that mean ε, and the sunlight is AM1.5G. The sphere is far smaller than the wavelength, and a value for a range is a mean over photon energy. The dip is the lowest clear local minimum from 390 to 750 nm, and its place is only rough.", "The lowest plasmon is taken as the first energy at which ε₁ rises through zero with an ε₂ under 2, or under 5 if that zero is sharp. The strongest peak of energy loss can lie far higher. Over 8 eV ε₁ often grazes zero, so the plasmon can be many eV wide, and another zero could have counted. Its energy hasn't been tested against measurement."], "structure": {"cell": {"a": 4.092, "c": 10.674}, "sites": [["Y", "2g", 0, 0.5, 0.2523], ["Pt", "1a", 0, 0, 0], ["Pt", "1b", 0.5, 0.5, 0], ["Pt", "2g", 0, 0.5, 0.6601], ["Au", "1c", 0.5, 0.5, 0.5], ["Si", "1d", 0, 0, 0.5], ["Si", "2g", 0, 0.5, 0.8736]], "relaxed_in": "r²SCAN", "starting_structure": "a calculated one from the Alexandria database"}, "values": {"unscreened_plasma_energy_of_free_electrons_eV": 4.52, "least_unscreened_plasma_energy_over_polarisations_eV": 3.58, "polarisation_of_plasmon_and_onset": "across c", "lowest_plasmon_eV": 16.88, "interband_onset_eV": null, "reflectance_percent": {"450 nm": 37, "550 nm": 42, "633 nm": 55, "650 nm": 58}, "permittivity_at_633_nm": {"ε1": -5.1, "ε2": 10}, "dip_in_reflectance": {"wavelength_nm": 470, "reflectance_percent": 35}, "interband_ε2": {"0.5 eV": 69, "0.75 eV": 38, "1 eV": 26, "1.25 eV": 22, "1.5 eV": 19, "2 eV": 9.4, "3 eV": 10, "5 eV": 8.3}, "plasmonic_quality_−ε1/ε2_at_633_nm": 0.51, "colour_CIELAB": {"L*": 72, "a*": 8, "b*": 9, "C*": 12}, "sunlight_absorbed_by_an_opaque_piece_percent": 41, "daylight_through_a_10_nm_film_percent": 43, "width_of_hyperbolic_range_eV": 0.0, "absorption_of_a_small_sphere_in_water_um2_per_um3": {"400 to 700 nm": 22, "700 to 1350 nm": 6.2}, "mean_interband_ε2_from_800_to_2500_nm": 32}, "ground_state": {"method": "r²SCAN", "program": "dft", "energy_above_hull_meV_per_atom": 102, "magnetic_order": "none"}, "notes_on_the_results": {"notes": ["The free electrons' plasma energy is 4.52 eV (4.9 across c and 3.6 along c). The plasmon is given for light polarised across c, where the crystal conducts best. That polarisation's ε₁ first rises through zero at 2.44 eV, but with an ε₂ of 9.4 that is too damped to count as a plasmon. The lowest zero that is sharp, or has little loss, is the plasmon at 16.88 eV.", "Up to 8 eV, the mean ε₂ of the transitions between bands has a local peak of 11 at 3.4 eV. For light polarised across c, the ε₂ of the transitions between bands is already over 1 at 0.3 eV, the lowest energy that is looked at, so no onset is given. A clear window, in which it stays under 1 just above the plasmon, is looked for only where the plasmon lies under 5 eV.", "At 633 nm, by axis, ε is −3.7 + 10i across c and −7.8 + 10i along c. Depending on the polarisation, it reflects 52% across c and 63% along c, a contrast of 11 points.", "Between 0.5 and 5 eV, a small sphere of it in water absorbs with its most prominent peak at 2.19 eV, where its cross-section for each volume is 25 μm² per μm³ and ε is −2.6 + 6.9i for the polarisation that absorbs most. By 5 eV that cross-section has risen further, to 54. The sphere's plasmon needs ε₁ near −3.5 and a small ε₂.", "From 5.01 eV to 6.85 eV, ε₁ is negative for one polarisation and positive for another, and that is the widest of several such stretches. But to count as hyperbolic it has to be larger in size than ε₂ in both, and no such range is 0.05 eV wide. Within that stretch it comes nearest at 6.56 eV, where ε is 0.95 + 6.5i across c and −0.84 + 5.8i along c."]}, "run_times": {"this_property": ["r²SCAN single point with independent-particle optics (10 atoms, 324 k-points, 162-point k-mesh for the optics, 150 bands, k·p interpolation between the k-points): 2.1 min on 4 vCPUs (Intel Xeon)."]}}